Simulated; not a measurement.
{"series": "on bare Pt(111): HY dissociates at a bond to H", "what_changes": "the molecule HY", "about": "These values are gathered from the members' own records, and the series may have further members that aren't given here. A pair of members is compared in the methods that have both. The methods disagree on it if two put it in opposite orders, each by more than any stated margin, and it's otherwise too close to tell if one is within that margin. Signs are counted likewise. A percentage is null where the mean size is within the margin. Agreement between methods doesn't show that they're right.", "quantities": [{"quantity": "the barrier from the lowest earlier minimum on the surface to the saddle, in eV", "methods_and_checks": ["Plane-wave PAW DFT on slabs in the DFT code, with no zero-point terms. A learned potential proposed the structures, r²SCAN+rVV10 converged them, and any other method is a single point on those. This sort of step missed our check against measurements. Against 10 barriers from the gas to the dissociation of H₂, CH₄ and NH₃ on elemental metals, derived from experiments, r²SCAN+rVV10 was off by 0.34 eV on average (55% of their mean size), and too low in 9. Of 24 differences over 0.3 eV between those cases, r²SCAN+rVV10 had the right sign in 24, and was off by 0.26 eV (35%) on average. Most of the references are for a rigid face, where ours relaxes. That of H₂ on Ru is on the way in from the gas, where ours is a later saddle. No precursor was checked. RPBE has no dispersion term, so can put a state that dispersion binds, as it does a large adsorbed molecule, far too high. The methods' agreement is therefore also counted without it."], "members": [{"member": "H₂", "note": "A path with no barrier was found."}, {"member": "H₂O", "note": "Its own record lists a doubt.", "r²SCAN+rVV10": 0.92, "rev-vdW-DF2": 0.9, "RPBE": 0.98}, {"member": "NH₃", "note": "Its own record lists a doubt.", "r²SCAN+rVV10": 1.41, "rev-vdW-DF2": 1.36, "RPBE": 1.38}, {"member": "N₂H₄", "note": "Its own record lists a doubt.", "r²SCAN+rVV10": 0.84, "rev-vdW-DF2": 0.86, "RPBE": 1.11}], "agreement": {"margin": 0.03, "all methods but RPBE": {"on_each_member's_sign": {"agree": 3, "disagree": 0}, "on_each_pair's_order": {"agree": 3, "disagree": 0}}, "all methods": {"on_each_member's_sign": {"agree": 3, "disagree": 0}, "on_each_pair's_order": {"agree": 2, "disagree": 1}}, "rev-vdW-DF2 against r²SCAN+rVV10": {"on_each_member's_sign": {"agree": 3, "disagree": 0}, "on_each_pair's_order": {"agree": 3, "disagree": 0}, "mean_difference": -0.0167, "mean_absolute_difference_as_percent_of_the_mean_size": 2.8, "mean_absolute_difference_in_changes_between_members_as_percent_of_their_mean_size": 12.3}, "RPBE against r²SCAN+rVV10": {"on_each_member's_sign": {"agree": 3, "disagree": 0}, "on_each_pair's_order": {"agree": 2, "disagree": 1}, "mean_difference": 0.1, "mean_absolute_difference_as_percent_of_the_mean_size": 11.4, "mean_absolute_difference_in_changes_between_members_as_percent_of_their_mean_size": 52.6}}}, {"quantity": "the largest rise on the whole way from the reactants to the products, any desorption included, in eV", "methods_and_checks": ["Plane-wave PAW DFT on slabs in the DFT code, with no zero-point terms. A learned potential proposed the structures, r²SCAN+rVV10 converged them, and any other method is a single point on those. This sort of step missed our check against measurements. Against 10 barriers from the gas to the dissociation of H₂, CH₄ and NH₃ on elemental metals, derived from experiments, r²SCAN+rVV10 was off by 0.34 eV on average (55% of their mean size), and too low in 9. Of 24 differences over 0.3 eV between those cases, r²SCAN+rVV10 had the right sign in 24, and was off by 0.26 eV (35%) on average. Most of the references are for a rigid face, where ours relaxes. That of H₂ on Ru is on the way in from the gas, where ours is a later saddle. No precursor was checked. RPBE has no dispersion term, so can put a state that dispersion binds, as it does a large adsorbed molecule, far too high. The methods' agreement is therefore also counted without it."], "members": [{"member": "H₂", "note": "No saddle was found. Its own record lists a doubt.", "r²SCAN+rVV10": 0.0}, {"member": "H₂O", "note": "Its own record lists a doubt.", "r²SCAN+rVV10": 0.92, "rev-vdW-DF2": 0.9, "RPBE": 1.03}, {"member": "NH₃", "note": "Its own record lists a doubt.", "r²SCAN+rVV10": 1.41, "rev-vdW-DF2": 1.36, "RPBE": 1.38}, {"member": "N₂H₄", "note": "Its own record lists a doubt.", "r²SCAN+rVV10": 0.84, "rev-vdW-DF2": 0.86, "RPBE": 1.11}], "agreement": {"margin": 0.03, "all methods but RPBE": {"on_each_member's_sign": {"agree": 3, "disagree": 0}, "on_each_pair's_order": {"agree": 3, "disagree": 0}}, "all methods": {"on_each_member's_sign": {"agree": 3, "disagree": 0}, "on_each_pair's_order": {"agree": 2, "disagree": 1}}, "rev-vdW-DF2 against r²SCAN+rVV10": {"on_each_member's_sign": {"agree": 3, "disagree": 0}, "on_each_pair's_order": {"agree": 3, "disagree": 0}, "mean_difference": -0.0167, "mean_absolute_difference_as_percent_of_the_mean_size": 2.8, "mean_absolute_difference_in_changes_between_members_as_percent_of_their_mean_size": 12.3}, "RPBE against r²SCAN+rVV10": {"on_each_member's_sign": {"agree": 3, "disagree": 0}, "on_each_pair's_order": {"agree": 2, "disagree": 1}, "mean_difference": 0.117, "mean_absolute_difference_as_percent_of_the_mean_size": 12.9, "mean_absolute_difference_in_changes_between_members_as_percent_of_their_mean_size": 52.6}}}, {"quantity": "the saddle's energy from the gas, in eV", "methods_and_checks": ["Plane-wave PAW DFT on slabs in the DFT code, with no zero-point terms. A learned potential proposed the structures, r²SCAN+rVV10 converged them, and any other method is a single point on those. This sort of step missed our check against measurements. Against 10 barriers from the gas to the dissociation of H₂, CH₄ and NH₃ on elemental metals, derived from experiments, r²SCAN+rVV10 was off by 0.34 eV on average (55% of their mean size), and too low in 9. Of 24 differences over 0.3 eV between those cases, r²SCAN+rVV10 had the right sign in 24, and was off by 0.26 eV (35%) on average. Most of the references are for a rigid face, where ours relaxes. That of H₂ on Ru is on the way in from the gas, where ours is a later saddle. No precursor was checked. RPBE has no dispersion term, so can put a state that dispersion binds, as it does a large adsorbed molecule, far too high. The methods' agreement is therefore also counted without it."], "members": [{"member": "H₂", "note": "A path with no barrier was found."}, {"member": "H₂O", "note": "Its own record lists a doubt.", "r²SCAN+rVV10": 0.41, "rev-vdW-DF2": 0.53, "RPBE": 1.03}, {"member": "NH₃", "note": "Its own record lists a doubt.", "r²SCAN+rVV10": 0.1, "rev-vdW-DF2": 0.22, "RPBE": 0.8}, {"member": "N₂H₄", "note": "Its own record lists a doubt.", "r²SCAN+rVV10": -0.86, "rev-vdW-DF2": -0.63, "RPBE": 0.37}], "agreement": {"margin": 0.03, "all methods but RPBE": {"on_each_member's_sign": {"agree": 3, "disagree": 0}, "on_each_pair's_order": {"agree": 3, "disagree": 0}}, "all methods": {"on_each_member's_sign": {"agree": 2, "disagree": 1}, "on_each_pair's_order": {"agree": 3, "disagree": 0}}, "rev-vdW-DF2 against r²SCAN+rVV10": {"on_each_member's_sign": {"agree": 3, "disagree": 0}, "on_each_pair's_order": {"agree": 3, "disagree": 0}, "mean_difference": 0.157, "mean_absolute_difference_as_percent_of_the_mean_size": 34.3, "mean_absolute_difference_in_changes_between_members_as_percent_of_their_mean_size": 8.7}, "RPBE against r²SCAN+rVV10": {"on_each_member's_sign": {"agree": 2, "disagree": 1}, "on_each_pair's_order": {"agree": 3, "disagree": 0}, "mean_difference": 0.85, "mean_absolute_difference_as_percent_of_the_mean_size": 186.1, "mean_absolute_difference_in_changes_between_members_as_percent_of_their_mean_size": 48.0}}}, {"quantity": "the adsorption energy, in eV", "methods_and_checks": ["Plane-wave PAW DFT on slabs in the DFT code, with no zero-point terms. A learned potential proposed the structures, r²SCAN+rVV10 converged them, and any other method is a single point on those. This sort of step missed our check against measurements. Against 10 barriers from the gas to the dissociation of H₂, CH₄ and NH₃ on elemental metals, derived from experiments, r²SCAN+rVV10 was off by 0.34 eV on average (55% of their mean size), and too low in 9. Of 24 differences over 0.3 eV between those cases, r²SCAN+rVV10 had the right sign in 24, and was off by 0.26 eV (35%) on average. Most of the references are for a rigid face, where ours relaxes. That of H₂ on Ru is on the way in from the gas, where ours is a later saddle. No precursor was checked. RPBE has no dispersion term, so can put a state that dispersion binds, as it does a large adsorbed molecule, far too high. The methods' agreement is therefore also counted without it."], "members": [{"member": "H₂", "note": "Its own record lists a doubt.", "r²SCAN+rVV10": -0.07, "rev-vdW-DF2": -0.04, "RPBE": 0.08}, {"member": "H₂O", "note": "Its own record lists a doubt.", "r²SCAN+rVV10": -0.51, "rev-vdW-DF2": -0.37, "RPBE": 0.05}, {"member": "NH₃", "note": "Its own record lists a doubt.", "r²SCAN+rVV10": -1.31, "rev-vdW-DF2": -1.14, "RPBE": -0.58}, {"member": "N₂H₄", "note": "Its own record lists a doubt.", "r²SCAN+rVV10": -1.71, "rev-vdW-DF2": -1.5, "RPBE": -0.74}], "agreement": {"margin": 0.03, "all methods but RPBE": {"on_each_member's_sign": {"agree": 4, "disagree": 0}, "on_each_pair's_order": {"agree": 6, "disagree": 0}}, "all methods": {"on_each_member's_sign": {"agree": 2, "disagree": 2}, "on_each_pair's_order": {"agree": 5, "disagree": 0, "too_close_to_tell": 1}}, "rev-vdW-DF2 against r²SCAN+rVV10": {"on_each_member's_sign": {"agree": 4, "disagree": 0}, "on_each_pair's_order": {"agree": 6, "disagree": 0}, "mean_difference": 0.138, "mean_absolute_difference_as_percent_of_the_mean_size": 15.3, "mean_absolute_difference_in_changes_between_members_as_percent_of_their_mean_size": 10.0}, "RPBE against r²SCAN+rVV10": {"on_each_member's_sign": {"agree": 2, "disagree": 2}, "on_each_pair's_order": {"agree": 5, "disagree": 0, "too_close_to_tell": 1}, "mean_difference": 0.603, "mean_absolute_difference_as_percent_of_the_mean_size": 66.9, "mean_absolute_difference_in_changes_between_members_as_percent_of_their_mean_size": 46.0}}}, {"quantity": "the reaction energy, in eV", "methods_and_checks": ["Plane-wave PAW DFT on slabs in the DFT code, with no zero-point terms. A learned potential proposed the structures, r²SCAN+rVV10 converged them, and any other method is a single point on those. This sort of step missed our check against measurements. Against 10 barriers from the gas to the dissociation of H₂, CH₄ and NH₃ on elemental metals, derived from experiments, r²SCAN+rVV10 was off by 0.34 eV on average (55% of their mean size), and too low in 9. Of 24 differences over 0.3 eV between those cases, r²SCAN+rVV10 had the right sign in 24, and was off by 0.26 eV (35%) on average. Most of the references are for a rigid face, where ours relaxes. That of H₂ on Ru is on the way in from the gas, where ours is a later saddle. No precursor was checked. RPBE has no dispersion term, so can put a state that dispersion binds, as it does a large adsorbed molecule, far too high. The methods' agreement is therefore also counted without it."], "members": [{"member": "H₂", "note": "Its own record lists a doubt.", "r²SCAN+rVV10": -1.14, "rev-vdW-DF2": -0.86, "RPBE": -0.6}, {"member": "H₂O", "note": "Its own record lists a doubt. In RPBE another of its products lies lower.", "r²SCAN+rVV10": 0.06, "rev-vdW-DF2": 0.32, "RPBE": 0.94}, {"member": "NH₃", "note": "Its own record lists a doubt.", "r²SCAN+rVV10": -0.75, "rev-vdW-DF2": -0.5, "RPBE": 0.22}, {"member": "N₂H₄", "note": "Its own record lists a doubt.", "r²SCAN+rVV10": -1.71, "rev-vdW-DF2": -1.31, "RPBE": -0.18}], "agreement": {"margin": 0.03, "all methods but RPBE": {"on_each_member's_sign": {"agree": 4, "disagree": 0}, "on_each_pair's_order": {"agree": 6, "disagree": 0}}, "all methods": {"on_each_member's_sign": {"agree": 3, "disagree": 1}, "on_each_pair's_order": {"agree": 5, "disagree": 1}}, "rev-vdW-DF2 against r²SCAN+rVV10": {"on_each_member's_sign": {"agree": 4, "disagree": 0}, "on_each_pair's_order": {"agree": 6, "disagree": 0}, "mean_difference": 0.297, "mean_absolute_difference_as_percent_of_the_mean_size": 32.5, "mean_absolute_difference_in_changes_between_members_as_percent_of_their_mean_size": 8.2}, "RPBE against r²SCAN+rVV10": {"on_each_member's_sign": {"agree": 3, "disagree": 1}, "on_each_pair's_order": {"agree": 5, "disagree": 1}, "mean_difference": 0.98, "mean_absolute_difference_as_percent_of_the_mean_size": 107.1, "mean_absolute_difference_in_changes_between_members_as_percent_of_their_mean_size": 53.7}}}]}